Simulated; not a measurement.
{"formula": "Be2GeSiAs4", "space_group": "I-4", "property": "point defect", "of": {"defect": "Fe on Ge's site"}, "method": {"name": "r²SCAN supercell at one k-point, searched from several starting structures in PBEsol, corrected for its size, and set against HSE06's band edges", "program": "VASP 6.6.1, with our DFT code for the band edges and the permittivity, and pydefect 0.10.1 for the correction", "known_error": "Twenty-nine levels of Ti to Cu, nearly all in tetrahedral semiconductors, were 0.2 eV from measured ones on average, but both in gaps of over 3.5 eV were 0.8 too high; formation energies were 0.5 eV off for Schottky and Frenkel pairs, nearly all in halides, and a like calculation of neutral oxygen vacancies was 0.8 eV off."}, "notes": ["Charges from +2 to −4 were calculated, in a supercell of 48 atoms whose images lie 10.0 Å apart. There, at one mean-value k-point, away from Γ, VASP relaxed 34 defect structures with PBEsol, and then, with r²SCAN, the best at each charge that the defect held. A relaxation stops, often at its first step in the second functional, once it is predicted to gain under 4 meV more in the first or 8 meV in the second, and that gain is counted. One that runs out of steps may have up to 50 meV left. The size correction (after Kumagai and Oba) uses a static permittivity of 11.3 to 11.6 by axis.", "Where Fe has a partly filled d or f shell, its levels are less sure, since r²SCAN misplaces such a shell.", "Only the nearest neighbours are listed, so longer bonds may be left out."], "caution": "Some of these results are doubtful; see the notes after them.", "structure": {"cell": {"a": 5.367, "c": 10.745}, "sites": [["Be", "2a", 0, 0, 0], ["Be", "2c", 0, 0.5, 0.25], ["Ge", "2b", 0, 0, 0.5], ["Si", "2d", 0, 0.5, 0.75], ["As", "8g", 0.2274, 0.2441, 0.1273]], "relaxed_in": "r²SCAN", "starting_structure": "a calculated one from the Open Quantum Materials Database"}, "values": {"host_band_gap_eV": 1.26, "stable_charges": [0, -1], "transition_levels": [{"charges": "0/-1", "above_valence_band_eV": 0.34, "below_conduction_band_eV": 0.92}], "formation_energy_with_fermi_level_at_valence_band_top_eV": {"+1": 1.85, "0": 1.49, "-1": 1.83, "-2": 3.13}, "formation_energy_with_fermi_level_in_mid_gap_eV": 1.2, "growth_for_these_energies": {"favours_the_defect": "most", "chemical_potentials_from_elements_at_0_K_eV": {"Fe": -0.13, "Ge": -0.26}, "in_equilibrium_with": ["solid BeGeAs₂ from the Materials Project", "solid BeSiAs₂ from the Materials Project", "solid BeAs₂ (structure by analogy)", "solid Fe₃Si from our own calculations"]}, "unpaired_electrons": {"0": 4, "-1": 5}, "capture_of_a_carrier": {"charge_before": 0, "captures": "electron", "zero_phonon_line_eV": 0.92, "relaxation_energy_eV": 0.13, "mean_phonon_energy_meV": 49, "huang_rhys_factor": 2.6, "classical_barrier_to_nonradiative_capture_eV": 1.24, "emission_peak_if_radiative_eV": 0.79, "emission_width_at_300_K_eV": 0.22}}, "ground_state": {"method": "r²SCAN", "program": "our DFT code", "energy_above_hull_meV_per_atom": 0, "magnetic_order": "none"}, "notes_on_the_results": {"notes": ["Aligned by the mean electrostatic potential, HSE06's valence-band top lies 0.21 eV below r²SCAN's, and its conduction-band bottom 0.17 eV above r²SCAN's, whose gap is 0.87 eV with the supercell's settings. Unless it is said below, a deep level stays put while those edges move, so its depth changes by that edge's shift.", "No positive state was found to be stable in the gap (though the crossing (+1/0) lies only 0.36 eV inside the valence band).", "At a charge of −1, with five unpaired electrons and 85% of the atoms' spin on one Fe, it has 4 As at 2.42 Å, where Ge had 4 As at 2.43 Å. At a charge of 0, with four unpaired electrons and 89% of the atoms' spin on one Fe, it has 4 As at 2.40 to 2.43 Å, where Ge had 4 As at 2.43 Å.", "At a charge of 0 the defect can capture an electron from the conduction-band bottom, which frees 0.92 eV. The atoms then move, by 1.0 amu^½ Å in mass-weighted distance, and give 0.13 eV to phonons, so the emission peaks at 0.79 eV. Of that relaxation, 0.03 eV is the correction for the cell's size, mostly for the ions' polarisation beyond it. The motion and its forces are only those within the cell. By the forces that set off that motion, the phonons' mean energy is 49 meV, and so the Huang–Rhys factor is 2.6. That makes the band 0.19 eV wide at half its height in the cold, and 0.22 eV at 300 K. The two states' parabolas cross 1.2 eV up, which is the classical barrier to capture without light. Any error in HSE06's gap passes into these energies. Stiff modes rule the phonons' mean energy, so the Huang–Rhys factor is a lower bound. This isn't the light of a transition within Fe's own d or f shells, which wasn't calculated. In our tests in GaN, this method's emission peaks were 0.15 to 0.9 eV too low.", "With the Fermi level at the valence-band top, the formation energy is 2.63 eV at a charge of +2 and 7.82 eV at −4. By these runs those charges are never stable, and in a larger cell the defect may not keep them.", "The remaining notes are on the crystal's structure and ground state.", "At its size, the gap in r²SCAN is typically 20 to 40% too narrow, by our tests, and can be under half the real one."]}, "run_times": {"this_property": ["Our DFT code, r²SCAN single point (8 atoms, 75 k-points): 5 s on 4 vCPUs (AMD EPYC).", "Our DFT code, HSE06 single point with band energies (8 atoms, 5×5×5 k-mesh, bands at 2 k-points): 59 s on 16 vCPUs (AMD EPYC).", "Our DFT code, r²SCAN single point with band energies (8 atoms, 128 k-points, bands at 4 k-points): 10 s on 4 vCPUs (AMD EPYC).", "Our DFT code, r²SCAN DFPT Γ-point phonons, permittivity and Born charges with their ground state (8 atoms, 128 k-points, 432-point k-mesh for the density and further k-points of its own for the field's response): 75 s on 16 vCPUs (AMD EPYC).", "pydefect, finite-size charge corrections, 39 runs: 2 to 3 s each on 4 vCPUs (AMD EPYC), summing to 81 s.", "Its runs, timed or not, include those on the perfect crystal, and any on an element, but not those behind its hull of competing phases."]}}